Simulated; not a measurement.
{"formula": "Ti3NbIn2C2", "space_group": "P3m1", "property": "relaxed structure and formation energy", "method": {"name": "r²SCAN", "program": "dft", "known_error": "On alloys and other crystals with few anions or none in our tests, it missed measured formation enthalpies by 0.05 eV per atom and volumes by 1.5% on average. Its competing phases and elements may have used any of our builds. Put on one zero, their energies agreed within 0.13 meV per atom in nine of ten, but about one magnetic run in fifty ended in another state."}, "notes": ["A learned potential took the relaxation's first steps, and DFT finished it. No distortion of lower symmetry was looked for, except any that an order of spins or orbitals brings, so the crystal may be unstable against one.", "The hull is built from a list of measured and predicted phases of these elements, in the same method. Most of those were relaxed by a learned potential and then loosely by DFT, which in a few left the potential's cell as it was.", "In our tests the cohesive energies of 22 transition metals missed by 0.4 eV per atom on average, and a compound carries its elements' errors in proportion.", "The states at the Fermi level are averaged over about 0.1 eV.", "A label such as Ti1 counts that element's sites, in the structure's order.", "The formation energy is relative to ω-Ti (lower in r²SCAN than its usual form), bcc Nb, tetragonal In and graphite.", "Our list of phases has no other structure of this formula, so none was compared."], "values": {"formation_energy_eV_per_atom": -0.739, "energy_above_hull_meV_per_atom": 0, "cohesive_energy_eV_per_atom": 5.8, "band_gap_eV": 0.0, "states_at_fermi_level_per_eV_per_atom": 0.29, "unenhanced_sommerfeld_coefficient_mJ_per_K2_per_mol_of_atoms": 0.69, "density_g_per_cm3": 6.71, "volume_Å3_per_atom": 15.16, "magnetic_order": "none", "dimensions_of_bonding": 3, "is_polar": true, "nearest_neighbours_Å": {"Ti–C": 2.11, "Nb–C": 2.21, "Ti–In": 3.01}, "neighbours": {"Ti1": "3 C at 2.11 Å, 3 Nb at 2.97 Å, 3 In at 3.03 Å and 6 Ti at 3.13 Å", "Ti2 and Ti3": "3 C at 2.12 Å, 9 Ti at 2.87 to 3.13 Å and 3 In at 3.01 to 3.02 Å", "Nb": "3 C at 2.21 Å, 3 Ti at 2.97 Å, 3 In at 3.05 Å and 6 Nb at 3.13 Å", "In1": "3 Ti at 3.01 Å, 3 Nb at 3.05 Å and 6 In at 3.13 Å [anticuboctahedron]", "In2": "6 Ti (3 at 3.02 and 3 at 3.03 Å) and 6 In at 3.13 Å [anticuboctahedron]", "C1": "6 Ti at 2.12 Å [CTi₆ octahedron, angles 85 to 95°]", "C2": "3 Ti at 2.11 Å and 3 Nb at 2.21 Å [CTi₃Nb₃ octahedron, angles 87 to 96°]"}, "lowest_mixture_of_other_formulas": [{"formula": "Ti2InC", "space_group": "P6_3/mmc", "share_of_atoms": 0.5, "formation_energy_eV_per_atom": -0.794, "structure_is_from": "the Materials Project"}, {"formula": "TiNbInC", "space_group": "P-6m2", "share_of_atoms": 0.5, "formation_energy_eV_per_atom": -0.682, "structure_is_from": "OQMD"}], "energy_above_that_mixture_meV_per_atom": 0}, "structure": {"cell": {"a": 3.13, "c": 14.293}, "sites": [["Ti", "1a", 0, 0, 0], ["Ti", "1a", 0, 0, 0.3391], ["Ti", "1b", "1/3", "2/3", 0.495], ["Nb", "1b", "1/3", "2/3", 0.8351], ["In", "1a", 0, 0, 0.6635], ["In", "1b", "1/3", "2/3", 0.1699], ["C", "1c", "2/3", "1/3", 0.4169], ["C", "1c", "2/3", "1/3", 0.9236]], "relaxed_in": "r²SCAN", "before_relaxation": {"source": "a calculated one, made by putting other elements into a structure from the Materials Project or the Crystallography Open Database and relaxing it with the learned potential PET-OMat", "space_group": "P3m1", "cell": {"a": 3.157, "c": 14.285}, "sites": [["Ti", "1a", 0, 0, 0], ["Ti", "1a", 0, 0, 0.3403], ["Ti", "1b", "1/3", "2/3", 0.495], ["Nb", "1b", "1/3", "2/3", 0.8372], ["In", "1a", 0, 0, 0.6646], ["In", "1b", "1/3", "2/3", 0.1697], ["C", "1c", "2/3", "1/3", 0.4176], ["C", "1c", "2/3", "1/3", 0.9235]]}}, "notes_on_the_results": {"notes": ["Through its 3 C, Ti1 shares edges with 3 Nb, and corners with 6 Ti (Ti–C–Ti 96°) and 3 Nb. Through their 3 C, Ti2 and Ti3 each share edges with 3 Ti, and corners with 9 Ti (Ti–C–Ti 95 to 180°). Through its 3 C, Nb shares edges with 3 Ti, and corners with 3 Ti and 6 Nb (Nb–C–Nb 90°). That count leaves out In.", "The relaxed crystal is itself among the listed phases, one from OQMD.", "No lower state came from starting with parallel or opposed spins."]}, "run_times": {"relaxation_and_ground_state": ["The learned potential PET-MAD, first guess at the structure, which DFT may not use (8 atoms): 14 s on 4 vCPUs (Intel Xeon).", "r²SCAN single point, 9 runs: from 7 s (8 atoms, 144 k-points, spin-polarised) to 90 s (16 atoms, 144 k-points, spin-polarised, light settings) on 4 vCPUs, summing to 4.7 min.", "r²SCAN relaxation (8 atoms, 432 k-points, 5 steps): 14 s on 4 vCPUs (AMD EPYC 9R45).", "r²SCAN single point with band energies (8 atoms, 441 k-points, bands at 192 k-points): 13 s on 4 vCPUs (AMD EPYC 9R05).", "Together these used 21 vCPU-minutes."]}}